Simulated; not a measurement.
{"formula": "Ra3ZnGe2O8", "space_group": "P-3m1", "property": "electric field gradients and quadrupole couplings", "method": {"name": "r²SCAN", "program": "dft", "known_error": "In our tests on 74 crystals, 83 quadrupole couplings of various elements lay typically 10% from the measured ones, and within 25% four times in five, though small ones can be far off."}, "notes": ["The gradients are for atoms at rest. Vzz is the tensor's principal value of largest size. A coupling is the size of eQVzz/h, for the isotope's tabulated quadrupole moment Q (Stone, IAEA, INDC(NDS)-0833, 2021). A site's number counts its element's sites in the structure's order.", "We haven't compared a gradient at Ra1 and Ra2 with measurement, so the known error doesn't cover it.", "The values leave out spin–orbit coupling.", "The remaining notes are on the crystal's structure and ground state.", "Nearly all the compounds of Ra from which the hull is built are copies of like elements' compounds, so a missing competing phase is likelier than usual.", "The gap in r²SCAN is typically 20 to 30% too narrow, by our tests."], "values": {"sites": {"Ra1": {"Vzz_1e21_V_per_m2": -29.3, "asymmetry": 0.0}, "Ra2": {"Vzz_1e21_V_per_m2": 6.34, "asymmetry": 0.0}, "Zn": {"Vzz_1e21_V_per_m2": -0.71, "asymmetry": 0.0, "Vzz_axis": "along c", "isotope": "67Zn", "quadrupole_coupling_size_MHz": 2.09, "highest_NQR_line_MHz": 0.626}, "Ge": {"Vzz_1e21_V_per_m2": -7.01, "asymmetry": 0.0, "isotope": "73Ge", "quadrupole_coupling_size_MHz": 33.2, "highest_NQR_line_MHz": 5.54}, "O1": {"Vzz_1e21_V_per_m2": 8.65, "asymmetry": 0.0, "isotope": "17O", "quadrupole_coupling_size_MHz": 5.36, "highest_NQR_line_MHz": 1.61}, "O2": {"Vzz_1e21_V_per_m2": 10.2, "asymmetry": 0.08, "isotope": "17O", "quadrupole_coupling_size_MHz": 6.32, "highest_NQR_line_MHz": 1.89}}}, "structure": {"cell": {"a": 5.819, "c": 7.576}, "sites": [["Ra", "1a", 0, 0, 0], ["Ra", "2d", "1/3", "2/3", 0.3341], ["Zn", "1b", 0, 0, 0.5], ["Ge", "2d", "1/3", "2/3", 0.7655], ["O", "2d", "1/3", "2/3", -0.0076], ["O", "6i", 0.1697, 0.8303, 0.6764]], "relaxed_in": "r²SCAN", "starting_structure": "a guess, made by putting other elements into a known structure and scaling its cell"}, "ground_state": {"method": "r²SCAN", "program": "dft", "energy_above_hull_meV_per_atom": 53, "magnetic_order": "none"}, "run_times": {"this_property": ["r²SCAN single point with electric field gradients (14 atoms, 240 k-points): 18 s on 4 vCPUs (Intel Xeon)."]}}